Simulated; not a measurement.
{"formula": "Y2FeGaC", "space_group": "P4/mmm", "property": "magnetic ground state among collinear orders", "method": {"name": "r²SCAN", "program": "dft", "known_error": "On metals of V to Ni other than oxides and halides in our tests, it told rightly whether a magnet has a net moment or is an antiferromagnet in 82 of 96, made strong magnets' net moments 14% too large on average, and gave moments to 13 of 22 that have no magnetic order. Its competing phases and elements may have used any of our builds. Put on one zero, their energies agreed within 0.13 meV per atom in nine of ten, but about one magnetic run in fifty ended in another state."}, "notes": ["The moments are spins alone, and a site's is that within a sphere whose radius is about 0.4 of its atom's shortest bond.", "r²SCAN puts the magnetic metals Cr, Fe and Co too low in energy beside many of their compounds, so one that has been made can seem unstable, most of all where that element is among its competing phases.", "Plain r²SCAN's moments in the antiferromagnetic metals that we tested were about right where the measured ones are large, but 1 to 2 μB too high where those are about 2 μB or less. Plain r²SCAN also gives moments, small or large, to many metals that have no magnetic order."], "caution": "Some of these results are doubtful; see the notes after them.", "values": {"magnetic_order": "antiferromagnetic", "kind_of_order_is_decided_in_this_method": true, "net_moment_μB_per_formula_unit": 0.0, "site_moments_μB": {"Fe": [2.15, -2.15]}, "list_of_orders": [{"order": "the ground state's order (spins opposed in all of the Fe–Fe pairs at 3.76 Å and half at 4.98 Å)", "energy_meV_per_magnetic_atom": -324}, {"order": "spins opposed in all of the Fe–Fe pairs at 3.76 Å and none at 4.98 Å", "energy_meV_per_magnetic_atom": -315}, {"order": "spins opposed in none of the Fe–Fe pairs at 3.76 Å and half at 4.98 Å", "energy_meV_per_magnetic_atom": -48}, {"order": "parallel spins (1.5 μB on Fe)", "energy_meV_per_magnetic_atom": 0}]}, "structure": {"cell": {"a": 4.98, "c": 3.756}, "sites": [["Y", "2e", 0, 0.5, 0.5], ["Fe", "1a", 0, 0, 0], ["Ga", "1c", 0.5, 0.5, 0], ["C", "1b", 0, 0, 0.5]], "relaxed_in": "r²SCAN", "starting_structure": "a calculated one from the Alexandria database"}, "ground_state": {"method": "r²SCAN", "program": "dft", "energy_above_hull_meV_per_atom": 30}, "notes_on_the_results": {"notes": ["By their coarse meshes of k-points, the list's energies can be several meV off.", "Spins are opposed in all of the Fe–Fe pairs at 3.76 Å and in half at 4.98 Å. The spins form alternating (101) layers, 3.0 Å apart.", "This is the lowest state found from 21 collinear starts. The list's distances and energies, per Fe, are from rougher runs with fewer k-points, on one structure close to the final one. With the two compared states relaxed and with the full k-points, this state lies 292 meV per Fe below parallel spins. The list leaves out further states, from +32 up."]}}